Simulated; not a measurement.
{"series": "A free film of a compound in the phase polar orthorhombic (Pca2₁) with (110) faces, 8 layers of cations thick, in a 1×2 cell, at its crystal's own lattice, bare", "what_changes": "the compound", "about": "These values are gathered from the members' own records, and the series may have further members that aren't given here. A pair of members is compared in the methods that have both. The methods disagree on it if two put it in opposite orders, each by more than any stated margin, and it's otherwise too close to tell if one is within that margin. Signs are counted likewise. A percentage is null where the mean size is within the margin. Agreement between methods doesn't show that they're right.", "quantities": [{"quantity": "the mean surface energy of its two faces, in J/m²", "methods_and_checks": ["Single points, in VASP unless another code is named, on r²SCAN+rVV10 structures that the learned potential PET-MAD searched, at 0 K with static nuclei. One-shot HSE06 is HSE06's energy and levels on r²SCAN+rVV10's orbitals, without self-consistency. r²SCAN+rVV10's bare surface energies, as means over Wulff shapes, against 17 measured on oxides, nearly all by calorimetry on powders: 28% off on average (our mark is 25%), and 7 are too large in size; the changes between them are 79% off (mark 50%), and 37 of 49 go the right way. This missed our marks. The measurements disagree too: monoclinic ZrO2 has 3.45 J/m² by its heat of solution (Radha et al., 2009), and 1.93 by that of adsorbing water (Drazin and Castro, 2015). r²SCAN+rVV10's shifts of the outer atoms, against 18 from diffraction on TiO2, Al2O3, MgO and ZnO: 64% off on average (our mark is 40%), and 12 are too large in size; 16 of 18 have the right sign. This missed our marks. A search with twice the effort, from another seed, found a lower form, by over 0.02 J/m², in 0 of 40 bare films that keep their phase. The largest gain was 0.00 J/m², or 0% of their mean surface energy. The records give the forms so found, but a film with no such start may have missed as much."], "members": [{"member": "HfO2", "r²SCAN+rVV10": 2.073, "r²SCAN": 1.822, "PBEsol": 1.682, "LDA": 1.874, "one-shot HSE06": 1.671}, {"member": "ZrO2", "r²SCAN+rVV10": 1.885, "r²SCAN": 1.653, "PBEsol": 1.526, "LDA": 1.721, "one-shot HSE06": 1.531}, {"member": "Hf0.5Zr0.5O2", "r²SCAN+rVV10": 1.962, "r²SCAN": 1.722, "PBEsol": 1.59, "LDA": 1.783, "one-shot HSE06": 1.592}], "agreement": {"margin": 0.02, "all methods": {"on_each_member's_sign": {"agree": 3, "disagree": 0}, "on_each_pair's_order": {"agree": 3, "disagree": 0}}, "r²SCAN against r²SCAN+rVV10": {"on_each_member's_sign": {"agree": 3, "disagree": 0}, "on_each_pair's_order": {"agree": 3, "disagree": 0}, "mean_difference": -0.241, "mean_absolute_difference_as_percent_of_the_mean_size": 12.2, "mean_absolute_difference_in_changes_between_members_as_percent_of_their_mean_size": 10.1}, "PBEsol against r²SCAN+rVV10": {"on_each_member's_sign": {"agree": 3, "disagree": 0}, "on_each_pair's_order": {"agree": 3, "disagree": 0}, "mean_difference": -0.374, "mean_absolute_difference_as_percent_of_the_mean_size": 19.0, "mean_absolute_difference_in_changes_between_members_as_percent_of_their_mean_size": 17.0}, "LDA against r²SCAN+rVV10": {"on_each_member's_sign": {"agree": 3, "disagree": 0}, "on_each_pair's_order": {"agree": 3, "disagree": 0}, "mean_difference": -0.181, "mean_absolute_difference_as_percent_of_the_mean_size": 9.2, "mean_absolute_difference_in_changes_between_members_as_percent_of_their_mean_size": 18.6}, "one-shot HSE06 against r²SCAN+rVV10": {"on_each_member's_sign": {"agree": 3, "disagree": 0}, "on_each_pair's_order": {"agree": 3, "disagree": 0}, "mean_difference": -0.375, "mean_absolute_difference_as_percent_of_the_mean_size": 19.0, "mean_absolute_difference_in_changes_between_members_as_percent_of_their_mean_size": 25.5}}}, {"quantity": "the film's energy over the compound's usual crystal, in meV per cation", "methods_and_checks": ["Single points, in VASP unless another code is named, on r²SCAN+rVV10 structures that the learned potential PET-MAD searched, at 0 K with static nuclei. One-shot HSE06 is HSE06's energy and levels on r²SCAN+rVV10's orbitals, without self-consistency. r²SCAN+rVV10's bare surface energies, as means over Wulff shapes, against 17 measured on oxides, nearly all by calorimetry on powders: 28% off on average (our mark is 25%), and 7 are too large in size; the changes between them are 79% off (mark 50%), and 37 of 49 go the right way. This missed our marks. The measurements disagree too: monoclinic ZrO2 has 3.45 J/m² by its heat of solution (Radha et al., 2009), and 1.93 by that of adsorbing water (Drazin and Castro, 2015). r²SCAN+rVV10's shifts of the outer atoms, against 18 from diffraction on TiO2, Al2O3, MgO and ZnO: 64% off on average (our mark is 40%), and 12 are too large in size; 16 of 18 have the right sign. This missed our marks. A search with twice the effort, from another seed, found a lower form, by over 0.02 J/m², in 0 of 40 bare films that keep their phase. The largest gain was 0.00 J/m², or 0% of their mean surface energy. The records give the forms so found, but a film with no such start may have missed as much."], "members": [{"member": "HfO2", "r²SCAN+rVV10": 634.9, "r²SCAN": 580.3, "PBEsol": 538.7, "LDA": 582.0, "one-shot HSE06": 547.6}, {"member": "ZrO2", "r²SCAN+rVV10": 581.2, "r²SCAN": 529.4, "PBEsol": 494.8, "LDA": 539.3, "one-shot HSE06": 506.4}, {"member": "Hf0.5Zr0.5O2", "r²SCAN+rVV10": 602.9, "r²SCAN": 549.9, "PBEsol": 512.6, "LDA": 556.0, "one-shot HSE06": 523.9}], "agreement": {"margin": 3.0, "all methods": {"on_each_member's_sign": {"agree": 3, "disagree": 0}, "on_each_pair's_order": {"agree": 3, "disagree": 0}}, "r²SCAN against r²SCAN+rVV10": {"on_each_member's_sign": {"agree": 3, "disagree": 0}, "on_each_pair's_order": {"agree": 3, "disagree": 0}, "mean_difference": -53.1, "mean_absolute_difference_as_percent_of_the_mean_size": 8.8, "mean_absolute_difference_in_changes_between_members_as_percent_of_their_mean_size": 5.2}, "PBEsol against r²SCAN+rVV10": {"on_each_member's_sign": {"agree": 3, "disagree": 0}, "on_each_pair's_order": {"agree": 3, "disagree": 0}, "mean_difference": -91.0, "mean_absolute_difference_as_percent_of_the_mean_size": 15.0, "mean_absolute_difference_in_changes_between_members_as_percent_of_their_mean_size": 18.2}, "LDA against r²SCAN+rVV10": {"on_each_member's_sign": {"agree": 3, "disagree": 0}, "on_each_pair's_order": {"agree": 3, "disagree": 0}, "mean_difference": -47.2, "mean_absolute_difference_as_percent_of_the_mean_size": 7.8, "mean_absolute_difference_in_changes_between_members_as_percent_of_their_mean_size": 20.5}, "one-shot HSE06 against r²SCAN+rVV10": {"on_each_member's_sign": {"agree": 3, "disagree": 0}, "on_each_pair's_order": {"agree": 3, "disagree": 0}, "mean_difference": -80.4, "mean_absolute_difference_as_percent_of_the_mean_size": 13.3, "mean_absolute_difference_in_changes_between_members_as_percent_of_their_mean_size": 23.3}}}, {"quantity": "the film's gap, in eV", "methods_and_checks": ["Single points, in VASP unless another code is named, on r²SCAN+rVV10 structures that the learned potential PET-MAD searched, at 0 K with static nuclei. One-shot HSE06 is HSE06's energy and levels on r²SCAN+rVV10's orbitals, without self-consistency. The crystals' ionisation energies in HSE06, one-shot or self-consistent, against 9 from photoemission on oxides and GaN: 7% off on average (our mark is 10%), and 3 are too large in size; the changes between them are 71% off (mark 50%), and 24 of 27 go the right way. This missed our marks. A search with twice the effort, from another seed, found a lower form, by over 0.02 J/m², in 0 of 40 bare films that keep their phase. The largest gain was 0.00 J/m², or 0% of their mean surface energy. The records give the forms so found, but a film with no such start may have missed as much. One-shot gaps are wider than self-consistent ones by 10% in TiO2, 32% in CeO2, and within 5% of them in our other compounds that had both."], "members": [{"member": "HfO2", "r²SCAN+rVV10": 4.25, "one-shot HSE06": 5.22}, {"member": "ZrO2", "r²SCAN+rVV10": 3.99, "one-shot HSE06": 5.18}, {"member": "Hf0.5Zr0.5O2", "r²SCAN+rVV10": 4.02, "one-shot HSE06": 5.22}], "agreement": {"margin": 0.05, "one-shot HSE06 against r²SCAN+rVV10": {"on_each_member's_sign": {"agree": 3, "disagree": 0}, "on_each_pair's_order": {"agree": 0, "disagree": 0, "too_close_to_tell": 3}, "mean_difference": 1.12, "mean_absolute_difference_as_percent_of_the_mean_size": 27.4, "mean_absolute_difference_in_changes_between_members_as_percent_of_their_mean_size": 88.5}}}, {"quantity": "the crystal's ionisation energy through the film's faces, as their mean, in eV", "methods_and_checks": ["Single points, in VASP unless another code is named, on r²SCAN+rVV10 structures that the learned potential PET-MAD searched, at 0 K with static nuclei. One-shot HSE06 is HSE06's energy and levels on r²SCAN+rVV10's orbitals, without self-consistency. The crystals' ionisation energies in HSE06, one-shot or self-consistent, against 9 from photoemission on oxides and GaN: 7% off on average (our mark is 10%), and 3 are too large in size; the changes between them are 71% off (mark 50%), and 24 of 27 go the right way. This missed our marks. A search with twice the effort, from another seed, found a lower form, by over 0.02 J/m², in 0 of 40 bare films that keep their phase. The largest gain was 0.00 J/m², or 0% of their mean surface energy. The records give the forms so found, but a film with no such start may have missed as much. One-shot gaps are wider than self-consistent ones by 10% in TiO2, 32% in CeO2, and within 5% of them in our other compounds that had both."], "members": [{"member": "HfO2", "r²SCAN+rVV10": 6.25, "one-shot HSE06": 7.0}, {"member": "ZrO2", "r²SCAN+rVV10": 6.11, "one-shot HSE06": 6.85}, {"member": "Hf0.5Zr0.5O2", "r²SCAN+rVV10": 6.15, "one-shot HSE06": 6.9}], "agreement": {"margin": 0.05, "one-shot HSE06 against r²SCAN+rVV10": {"on_each_member's_sign": {"agree": 3, "disagree": 0}, "on_each_pair's_order": {"agree": 2, "disagree": 0, "too_close_to_tell": 1}, "mean_difference": 0.747, "mean_absolute_difference_as_percent_of_the_mean_size": 12.1, "mean_absolute_difference_in_changes_between_members_as_percent_of_their_mean_size": 7.1}}}, {"quantity": "the mean surface stress, in N/m", "methods_and_checks": ["Single points, in VASP unless another code is named, on r²SCAN+rVV10 structures that the learned potential PET-MAD searched, at 0 K with static nuclei. One-shot HSE06 is HSE06's energy and levels on r²SCAN+rVV10's orbitals, without self-consistency. It hasn't been checked against measurements. A search with twice the effort, from another seed, found a lower form, by over 0.02 J/m², in 0 of 40 bare films that keep their phase. The largest gain was 0.00 J/m², or 0% of their mean surface energy. The records give the forms so found, but a film with no such start may have missed as much."], "members": [{"member": "HfO2", "r²SCAN+rVV10": -0.93}, {"member": "ZrO2", "r²SCAN+rVV10": -0.78}, {"member": "Hf0.5Zr0.5O2", "r²SCAN+rVV10": -0.94}]}, {"quantity": "the polar shift in the film's middle, as a percentage of the crystal's", "methods_and_checks": ["Single points, in VASP unless another code is named, on r²SCAN+rVV10 structures that the learned potential PET-MAD searched, at 0 K with static nuclei. One-shot HSE06 is HSE06's energy and levels on r²SCAN+rVV10's orbitals, without self-consistency. It hasn't been checked against measurements. A search with twice the effort, from another seed, found a lower form, by over 0.02 J/m², in 0 of 40 bare films that keep their phase. The largest gain was 0.00 J/m², or 0% of their mean surface energy. The records give the forms so found, but a film with no such start may have missed as much."], "members": [{"member": "HfO2", "r²SCAN+rVV10": 98.0}, {"member": "ZrO2", "r²SCAN+rVV10": 98.0}, {"member": "Hf0.5Zr0.5O2", "r²SCAN+rVV10": 99.0}]}]}